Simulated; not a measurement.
{"formula": "Na2Ag2NpTe4", "space_group": "C2/m", "property": "refractive index and optical absorption", "method": {"name": "r²SCAN+rVV10 by independent particles, moved to HSE06's gap, without excitons, local fields, phonons or spin–orbit coupling", "program": "dft", "known_error": "We have no test on magnets, and in our tests on 54 other crystals with direct gaps over 1.2 eV, it missed the refractive index measured below the gap by 3% on average."}, "notes": ["Spin–orbit coupling, which is left out, splits a partly filled f shell, and may change the gap and this spectrum markedly.", "The onsets share the error of HSE06's gap. We have no test on such magnets, and in our tests on four magnetic dioxides of actinides HSE06 missed the measured gap by 0.3 eV on average.", "The remaining notes are on the crystal's structure and ground state.", "A partly filled 5f shell has several states in r²SCAN, and a calculation can end in one that is up to 0.1 eV per atom above the lowest, with another gap and another ranking of the magnetic orders.", "The ground state's moments on neptunium are the spins alone, without the orbital moments that spin–orbit coupling brings. The real moments on neptunium, and their order, may be quite different, or they may vanish.", "r²SCAN+rVV10 can choose the wrong magnetic order, or give one to a crystal that really has none."], "caution": "Some of these results are doubtful; see the notes after them.", "structure": {"cell": {"a": 15.858, "b": 4.386, "c": 8.135, "beta": 115.06}, "sites": [["Na", "4i", 0.1317, 0, 0.5752], ["Ag", "4i", 0.3131, 0, 0.0063], ["Np", "2a", 0, 0, 0], ["Te", "4i", 0.2107, 0, 0.2311], ["Te", "4i", 0.5023, 0, 0.7367]], "relaxed_in": "r²SCAN+rVV10", "starting_structure": "a calculated one from the Alexandria database"}, "values": {"refractive_index_at_long_wavelengths": 3.06, "electronic_permittivity": 9.36, "refractive_index_at_589_nm": 2.81, "refractive_index_at_589_nm_by_polarisation": {"at 18° from a": 2.65, "nearly perpendicular to the ac plane": 2.83, "at 9° from c": 2.94}, "birefringence_at_long_wavelengths": 0.271, "birefringence_at_589_nm": 0.289, "abbe_number": null, "onset_of_direct_absorption_at_1_per_μm_eV": 1.0, "onset_above_band_gap_eV": 0.42, "onset_of_direct_absorption_at_10_per_μm_eV": 1.64, "direct_absorption_at_589_nm_per_μm": 16, "efficiency_of_an_ideal_solar_cell_0.5_μm_thick_by_direct_absorption_percent": 14.6}, "ground_state": {"method": "r²SCAN+rVV10", "program": "dft", "energy_above_hull_meV_per_atom": 20, "magnetic_order": "antiferromagnetic"}, "notes_on_the_results": {"notes": ["Every transition is moved up by 0.40 eV, which makes the least direct gap 0.74 eV, as in HSE06. The band gap in HSE06 is 0.58 eV, and without phonons nothing is absorbed between the two.", "The transition across r²SCAN+rVV10's least direct gap is weak: its Kane energy 2|p|²/m is 0.03 eV, as a mean over polarisations. The first transition at that point whose mean Kane energy is 1 eV or more lies 2.41 eV higher.", "Some polarisation reaches 1 per μm at 0.91 eV, and at 1.14 eV all of them do, a spread of 0.23 eV. The first polarisation lies at 11° from b and the last at 8° from c, 88° apart.", "Up to 8 eV, the mean ε₂, smoothed by 0.1 eV, has peaks of 6.0 at 1.9 eV, 8.8 at 3.5 eV, 8.1 at 4.4 eV and 9.0 at 5.8 eV.", "Light of 589 nm lies above the direct gap, so the index there is the real part of a complex one, which we haven't tested and which can change fast with the wavelength. The mean index doesn't rise from 656 nm to 486, where it is 3.20 and 3.13, so it has no Abbe number.", "Sunlight (AM1.5G) offers 63.1 mA/cm² above the band gap of 0.58 eV, of which a film 500 nm thick on a mirror, with no reflection at its front, absorbs 50.8 by direct transitions. With only the radiative loss of a perfect absorber with that gap, a film's efficiency would be 14.6%. That is as uncertain as the absorption near the edge.", "The shift exceeds the gap that it corrects, so the strength of the absorption near the edge is uncertain. Where that absorption is strong, the index is uncertain too, even at long wavelengths. In a magnet one shift for all transitions is crude, and those within an ion's own shell, which colour many such crystals, are missing. Its magnetic order, with its orbitals, has less symmetry than the given structure, and so adds to any difference between polarisations. Domains, or warmth, would average that part out. With Np, spin–orbit coupling could lower the edge by anything from almost nothing to about 1.2 eV, and no value from this spectrum is corrected for that. If p, d or f levels of Np and Te form a band edge, spin–orbit coupling mixes them, which can brighten a weak or forbidden transition, though not one that parity forbids, and can shrink the spread between polarisations. r²SCAN+rVV10 misplaces the f levels of Np, so the transitions from or to them are unreliable.", "The remaining notes are on the crystal's structure and ground state.", "Against the structure on which the magnetic orders were first compared, the lowest one's relaxation strains the crystal by up to 1.1% and shifts atoms by up to 0.05 Å.", "The ground state's band edges weren't searched for again with spin–orbit coupling, so its gap with that may be too wide.", "In r²SCAN+rVV10, a gap as narrow as this crystal's is often half the real one, or less."]}, "run_times": {"this_property": ["HSE06 single point with band energies, with its SCF unconverged, 2 runs (18 atoms, 18 k-points, bands at 6 k-points, spin-polarised): 1.7 to 3.0 min each on 32 vCPUs (AMD EPYC).", "PBEsol+U single point, 2 runs (18 atoms, 8 k-points, spin-polarised): 25 s to 12 min each on 4 vCPUs (AMD EPYC).", "PBEsol+U search for the lowest filling of the orbitals (18 atoms, 8 k-points, spin-polarised, light settings): 11 min on 4 vCPUs (AMD EPYC).", "HSE06 single point with band energies, 4 runs (18 atoms, 18 k-points, spin-polarised): from 34 min (bands at 15 k-points) to 47 min (bands at 7 k-points) on 32 vCPUs (AMD EPYC), summing to 2.6 h.", "r²SCAN+rVV10 single point with independent-particle optics (18 atoms, 96 k-points, 115 empty bands, k·p interpolation between the k-points, spin-polarised): 59 min on 16 vCPUs (AMD EPYC).", "r²SCAN+rVV10 single point with independent-particle optics (18 atoms, 96 k-points, 1 k-point for the optics, 48 empty bands, spin-polarised): 9.8 min on 32 vCPUs (AMD EPYC).", "r²SCAN+rVV10 single point with independent-particle optics, with its SCF unconverged (18 atoms, 96 k-points, 1 k-point for the optics, 48 empty bands, spin-polarised): 7.3 min on 16 vCPUs (AMD EPYC).", "Together these used 111 vCPU-hours."]}}